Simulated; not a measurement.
{"formula": "SrCa3Au2", "space_group": "Pmc2_1", "property": "electric field gradients and quadrupole couplings", "method": {"name": "r²SCAN", "program": "dft", "known_error": "These runs use's own PAW data, which differ from the ground state's."}, "notes": ["The gradients are for atoms at rest. Vzz is the tensor's principal value of largest size. A coupling is the size of eQVzz/h, for the isotope's tabulated quadrupole moment Q (Stone, IAEA, INDC(NDS)-0833, 2021). A site's number counts its element's sites in the structure's order.", "Spin–orbit coupling is left out, which can move the gradients at and beside Au. In our tests it moved some heavy elements' by next to nothing, and Bi's in Bi₂Se₃ by over half."], "caution": "Some of these results are doubtful; see the notes after them.", "structure": {"cell": {"a": 4.69, "b": 9.558, "c": 8.057}, "sites": [["Sr", "2a", 0, 0.0831, 0], ["Ca", "2a", 0, 0.324, 0.3779], ["Ca", "2b", 0.5, 0.1891, 0.6675], ["Ca", "2b", 0.5, 0.4224, 0.0491], ["Au", "2a", 0, 0.3747, 0.7612], ["Au", "2b", 0.5, 0.1301, 0.289]], "relaxed_in": "r²SCAN", "starting_structure": "a guess, made by putting other elements into another crystal's structure, and relaxing or resizing it with learned potentials"}, "values": {"sites": {"Sr": {"Vzz_1e21_V_per_m2": 1.85, "asymmetry": 0.29, "isotope": "87Sr", "quadrupole_coupling_size_MHz": 13.6, "highest_NQR_line_MHz": 2.25}, "Ca1": {"Vzz_1e21_V_per_m2": -0.83, "asymmetry": 0.88, "isotope": "43Ca", "quadrupole_coupling_size_MHz": 0.816, "highest_NQR_line_MHz": 0.16}, "Ca2": {"Vzz_1e21_V_per_m2": 1.11, "asymmetry": 0.98, "isotope": "43Ca", "quadrupole_coupling_size_MHz": 1.1, "highest_NQR_line_MHz": 0.211}, "Ca3": {"Vzz_1e21_V_per_m2": 1.1, "asymmetry": 0.32, "isotope": "43Ca", "quadrupole_coupling_size_MHz": 1.08, "highest_NQR_line_MHz": 0.23}, "Au1": {"Vzz_1e21_V_per_m2": -3.98, "asymmetry": 0.2, "Vzz_axis": "at 83° to its shortest bond (to Ca)", "isotope": "197Au", "quadrupole_coupling_size_MHz": 52.7, "highest_NQR_line_MHz": 26.5}, "Au2": {"Vzz_1e21_V_per_m2": -11.7, "asymmetry": 0.26, "Vzz_axis": "at 59° to its shortest bond (to Ca)", "isotope": "197Au", "quadrupole_coupling_size_MHz": 154, "highest_NQR_line_MHz": 78.0}}}, "ground_state": {"method": "r²SCAN", "program": "dft", "energy_above_hull_meV_per_atom": 11, "magnetic_order": "none"}, "notes_on_the_results": {"notes": ["At Au1, a coarser mesh of k-points changes the gradient by 5%.", "By Löwdin's projections in the DFT code, Au1's d orbitals hold 9.68 electrons, and dxy + dx²−y² − (dxz + dyz)/2 − dz² is −0.01, with z along the axis of Vzz; Au2's d orbitals hold 9.69 electrons, and dxy + dx²−y² − (dxz + dyz)/2 − dz² is 0.00, with z along the axis of Vzz. These counts move charge from anions to cations, so they compare only between sites with like neighbours, and to about 0.03 electron. A positive imbalance makes Vzz more positive, but uneven p orbitals, which aren't counted, often outweigh it.", "The gradient at Au1 and Au2 is less sure than the known error says. Those of linear gold(I) were 11 to 38% too small, and those of square-planar gold(III) up to 1.9 mm/s off, most of all where the measured one is near zero.", "At Sr, Ca1, Ca2 and Ca3, a coarser mesh of k-points may change the gradient by up to a quarter, or by 0.04 × 10²¹ V/m² where it is small.", "Where the asymmetry is near 1, Vzz's sign and axis say little."]}, "run_times": {"this_property": ["r²SCAN single point with electric field gradients (12 atoms, 540 k-points): 3.5 min on 4 vCPUs (Intel Xeon).", "r²SCAN single point with electric field gradients on a coarser k-mesh as a check (12 atoms, 270 k-points): 69 s on 4 vCPUs (Intel Xeon).", "r²SCAN single point (12 atoms, 270 k-points): 27 s on 16 vCPUs (AMD EPYC).", "Together these used 26 vCPU-minutes."]}}